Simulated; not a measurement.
{"subject": "Diffusion of one H adatom on monolayer 1T-PtSe₂", "series": ["Adatoms on monolayer 1T-PtSe₂, in which the adatom changes", "H adatoms on free-standing monolayers, in which the monolayer changes"], "substrate": "The cell has Pt₁₆Se₃₂ and one adatom, in 14.74 × 14.74 Å at 60°, and is 18.2 Å high. The sheet is free-standing, with no atom held, and its unstrained r²SCAN+rVV10 lattice constant is 3.684 Å. The clean slab was relaxed in each semilocal method, also from one random shake, which found nothing lower by over 0.02 eV.", "method": {"r²SCAN+rVV10": "Plane-wave PAW in the DFT code, with a cutoff of 570 eV (the middle of a smooth one), 2 × 2 k-points centred on Γ, Gaussian smearing of 0.01 eV extrapolated to zero, and a dipole correction. Spin is collinear, with a free moment. Each site and saddle is converged to 0.03 eV/Å on DFT's own forces, and each saddle's DFT curvature along its path is negative or nearly zero, unless a doubt says otherwise. Forces had an SCF tolerance of 1e-6 eV an atom, which is looser than the default. Each energy had the default, and the program's search for lower electronic states.", "rev-vdW-DF2": "Converged in the same way at its own lattice constant (+0.9%), with a cutoff of 510 eV. Its points began at r²SCAN+rVV10's, and it had no search of its own for other sites or paths.", "PBEsol": "Converged in the same way at its own lattice constant (+0.4%), with a cutoff of 510 eV. Its points began at r²SCAN+rVV10's, and it had no search of its own for other sites or paths.", "HSE06+D3(BJ)": "Single points on r²SCAN+rVV10's structures, at 510 eV, with the search for lower electronic states. D3 has its published weights, under which its coefficients can jump along a path, so the barriers are HSE06's without it. Only each route's highest saddle was repeated.", "search": "The learned potential PET-MAD-S v1.6.0, corrected to this case's 38 r²SCAN+rVV10 points, proposed the structures. From 8 unlike places it found 2 sites and traced 4 paths between sites. Exchange with the surface's atoms isn't covered. Every energy here is DFT's, but which sites a saddle joins, and the stability of each point in other directions, rest on that corrected potential.", "left_out": "The energies have no zero-point or thermal part, and no spin–orbit coupling. The cell is neutral, and the surface has no defects but those named."}, "known_errors": ["Against 87 measured barriers on flat faces, mostly of metals, r²SCAN+rVV10's median error is 26% (0.08 eV), more often too high than too low, which misses our mark of 20%. Between cases that share an adatom or a substrate and differ by over 0.1 eV, it has the right order in 169 of 186 pairs, with a mean error of 47% of the mean difference. The measurements have errors too, and those of different laboratories sometimes differ severalfold. Only 9 of them aren't on metals (Ge(001), Si(001), TiO2(110), graphene), and there the median error is 31% (0.09 eV), or 26% in PBEsol.", "Against 26 measured adsorption energies of metal atoms, nearly all on metals, r²SCAN+rVV10's median error is 26% (0.53 eV; always guessing the measured median gives 15%), and it binds too strongly in 21. That misses our mark of 10%.", "A harder search from other starts, begun on another potential, was made for 10 random cases of this sort. It changed 1 of 8 barriers by over 0.03 eV (+0.03 eV), and 1 more had a value in only one of the searches. Rearranged structures are only met by chance, and it met one over 0.1 eV below the usual search's lowest in none of those cases. In one its lowest site was 0.4 eV (15%) higher.", "In 5 random cases on sheets, a wider cell changed barriers by a mean of 0.01 eV (2% of their mean size) and at most 0.02 eV, and adsorption energies by a mean of 0.03 eV (1% of their mean size) and at most 0.08 eV. In 1 case the larger cell gave no barrier."], "meanings": "An adsorption energy is from the clean slab and the free atom, and is negative where the atom binds. A barrier for hopping is the highest saddle on the lowest route that was found from the adatom's lowest site to a copy of it, less that site's energy. A structure counts as rearranged, and not as a site, if an atom of the slab has left its place, or if the adatom lies over 2 Å below where it would touch the slab from above (by covalent radii).", "energies_eV": {"barrier for hopping, in the easiest direction": {"r²SCAN+rVV10": 0.549, "rev-vdW-DF2": 0.514, "PBEsol": 0.589, "HSE06": 0.58}, "adsorption energy": {"r²SCAN+rVV10": -1.347, "rev-vdW-DF2": -1.441, "PBEsol": -1.442, "HSE06+D3(BJ)": -1.29}, "adsorption energy in the rearranged structure": {"r²SCAN+rVV10": -1.347}}, "agreement_between_methods": ["The barrier for hopping spans 0.075 eV among these 4 methods, or 13% of their mean size.", "The adsorption energy spans 0.152 eV among these 4 methods, or 11% of their mean size.", "They agree on the sign of each energy that more than one of them gives."], "rates_per_second": {"about": "At 25, 100, 250 and 400 °C, for crossing one copy of that saddle from the site that its barrier counts from, by transition-state theory with no tunnelling or recrossing. The prefactors haven't been checked against measurements, and an error of 0.1 eV in a barrier changes a rate 49-fold at 25 °C and 5.6-fold at 400 °C.", "hopping, in the easiest direction": {"prefactor": "6.2e12, 7.8e12, 1.1e13, 1.4e13 (assumed to be kT/h, so these rates may be tenfold off or more)", "r²SCAN+rVV10": "3.3e3, 3.0e5, 5.6e7, 1.1e9", "rev-vdW-DF2": "1.3e4, 8.9e5, 1.2e8, 2.0e9", "PBEsol": "6.9e2, 8.6e4, 2.3e7, 5.5e8", "HSE06": "9.8e2, 1.1e5, 2.8e7, 6.4e8", "fastest_over_slowest": "19, 10, 5.3, 3.6"}}, "routes_in_r²SCAN+rVV10": {"barrier for hopping, in the easiest direction": "Routes of this height span the whole plane. On the corrected potential one of them has 3 moves, of 1.8, 1.1 and 1.8 Å, and advances by (3.7, 0.0) Å."}, "sites_and_saddles_in_r²SCAN+rVV10": {"lowest site": {"place": "a bond's middle", "nearest_neighbours_A": "1 Se at 1.61, 1 Pt at 1.77", "height_over_the_clean_slab's_outermost_atom_A": -0.03, "most_displaced_atom_of_the_slab": "Se, by 0.62 Å", "adatom's_Bader_charge_e": 0.0, "adatom's_Hirshfeld_moment_muB": 0.02, "cell's_moment_muB": 1.0, "highest_filled_and_lowest_empty_level_at_the_sampled_k_points_from_the_vacuum_eV": {"r²SCAN+rVV10": [-5.41, -5.0], "HSE06+D3(BJ)": [-5.65, -4.78]}, "atoms_around_the_adatom_A": "H 0.00 0.00 0.00; Se 1.35 0.78 0.40; Pt -1.04 -0.60 -1.31; Se -2.85 0.48 0.00; Se -1.01 -2.71 0.00; Pt 0.96 2.67 -1.18; Pt 2.80 -0.50 -1.18; Se -0.87 1.57 -2.51; Se 0.93 -1.54 -2.51; Se -0.94 3.72 0.07; Se 2.75 -2.68 0.07; Pt -2.77 2.64 -1.28; Pt 0.90 -3.72 -1.28; Se 2.78 1.60 -2.55"}, "saddle of the hop": {"energy_over_the_lowest_site_eV": 0.549, "place": "0.7 Å from a bond's middle", "nearest_neighbours_A": "1 Se at 1.49", "height_over_the_clean_slab's_outermost_atom_A": 0.91, "most_displaced_atom_of_the_slab": "Se, by 0.47 Å", "adatom's_Bader_charge_e": -0.05, "adatom's_Hirshfeld_moment_muB": 0.03, "cell's_moment_muB": 1.0, "highest_filled_and_lowest_empty_level_at_the_sampled_k_points_from_the_vacuum_eV": {"r²SCAN+rVV10": [-4.93, -4.73], "HSE06+D3(BJ)": [-5.08, -4.6]}, "adatom's_rough_share_of_the_motion_along_the_path": 0.23, "atoms_around_the_adatom_A": "H 0.00 0.00 0.00; Se 0.77 1.15 -0.54; Se -1.39 -2.04 -0.94; Pt -1.37 0.08 -2.27; Pt 2.36 0.03 -2.13; Se 2.33 -2.12 -0.87; Se -3.21 1.12 -0.95; Se 0.52 -0.97 -3.50; Pt 0.47 -3.13 -2.23; Pt 0.44 3.25 -2.22"}, "other site 1": {"energy_over_the_lowest_site_eV": 0.01, "place": "0.6 Å from the site above a chalcogen of the lower plane", "nearest_neighbours_A": "1 Se at 1.50", "height_over_the_clean_slab's_outermost_atom_A": 1.19, "most_displaced_atom_of_the_slab": "Se, by 0.41 Å", "adatom's_Bader_charge_e": -0.07, "adatom's_Hirshfeld_moment_muB": 0.03, "cell's_moment_muB": 1.0, "highest_filled_and_lowest_empty_level_at_the_sampled_k_points_from_the_vacuum_eV": {"r²SCAN+rVV10": [-5.26, -4.72]}, "atoms_around_the_adatom_A": "H 0.00 0.00 0.00; Se -1.05 -0.61 -0.88; Se 2.47 -0.73 -1.13; Se 0.60 2.50 -1.13; Pt 0.58 -1.78 -2.40; Pt -1.26 1.40 -2.40; Pt 2.42 1.40 -2.47; Se 0.56 0.33 -3.75; Se 0.55 -3.96 -1.14; Se -3.15 2.45 -1.14"}, "rearranged structure": {"energy_over_the_lowest_site_eV": 0.0, "place": "beneath the surface", "nearest_neighbours_A": "1 Se at 1.61, 1 Pt at 1.78", "height_over_the_clean_slab's_outermost_atom_A": -2.62, "most_displaced_atom_of_the_slab": "Se, by 0.63 Å", "adatom's_Bader_charge_e": 0.0, "adatom's_Hirshfeld_moment_muB": 0.02, "cell's_moment_muB": 1.0, "highest_filled_and_lowest_empty_level_at_the_sampled_k_points_from_the_vacuum_eV": {"r²SCAN+rVV10": [-5.46, -5.05]}, "atoms_around_the_adatom_A": "H 0.00 0.00 0.00; Se -1.35 -0.78 -0.40; Pt 1.04 0.60 1.31; Se 1.01 2.71 0.00; Se 2.85 -0.48 0.00; Pt -2.80 0.50 1.19; Pt -0.96 -2.67 1.19; Se -0.92 1.54 2.52; Se 0.87 -1.57 2.52; Se -2.75 2.68 -0.07; Se 0.94 -3.72 -0.07; Pt -0.90 3.72 1.28; Pt 2.77 -2.64 1.28; Se -2.77 -1.60 2.55"}}, "clean_surface": {"band_edges_on_a_Γ_centred_3x3_mesh_from_the_vacuum_eV": {"r²SCAN+rVV10": [-5.95, -4.36], "HSE06+D3(BJ)": [-6.08, -4.12]}, "the_same_at_the_k_points_of_the_adatom's_runs,_which_can_miss_the_edges": {"r²SCAN+rVV10": [-5.95, -4.35], "HSE06+D3(BJ)": [-6.08, -4.12]}}, "free_atom": {"moment_muB": {"r²SCAN+rVV10": 1.0, "rev-vdW-DF2": 1.0, "PBEsol": 1.0, "HSE06+D3(BJ)": 1.0}}, "run_times": ["r²SCAN+rVV10 scan of a sheet's lattice constant in the DFT code (3 atoms): 21 s on 8 vCPUs (AMD EPYC).", "r²SCAN+rVV10 relaxation of a clean slab (48 atoms): 189 s on 16 vCPUs (AMD EPYC).", "search for sites and paths on the learned potential PET-MAD-S v1.6.0 (49 atoms): 47 s on 8 vCPUs (AMD EPYC).", "r²SCAN+rVV10 single points that steer the search in the DFT code, 7 runs (49 atoms): 79 to 522 s each on 16 vCPUs (AMD EPYC, AMD EPYC 9755, Intel Xeon, Intel Xeon 6975P-C).", "search for sites and paths on the learned potential PET-MAD-S v1.6.0, corrected to the DFT points so far, 4 runs (49 atoms): 118 to 325 s each on 8 vCPUs (AMD EPYC, Intel Xeon).", "r²SCAN+rVV10 points that settle a minimum, and its search for lower states, in the DFT code, 3 runs (49 atoms): 527 to 1,283 s each on 16 vCPUs (AMD EPYC, Intel Xeon).", "r²SCAN+rVV10 points that settle a saddle, and its search for lower states, in the DFT code, 3 runs (49 atoms): 2,615 to 6,350 s each on 16 vCPUs (AMD EPYC, Intel Xeon).", "r²SCAN+rVV10 single point of a clean slab, with the search for lower states, in the DFT code (48 atoms): 529 s on 16 vCPUs (Intel Xeon).", "r²SCAN+rVV10 states of a free atom in the DFT code (1 atoms): 39 s on 8 vCPUs (AMD EPYC).", "r²SCAN+rVV10 single point of a clean slab, for its band edges, in the DFT code (48 atoms): 19 s on 32 vCPUs (Intel Xeon).", "rev-vdW-DF2 scan of a sheet's lattice constant in the DFT code (3 atoms): 20 s on 8 vCPUs (AMD EPYC).", "rev-vdW-DF2 relaxation of a clean slab, 2 runs (48 atoms): 35 to 145 s each on 16 vCPUs (Intel Xeon, Intel Xeon Platinum 8488C).", "rev-vdW-DF2 single point of a clean slab, with the search for lower states, in the DFT code (48 atoms): 311 s on 16 vCPUs (Intel Xeon).", "rev-vdW-DF2 states of a free atom in the DFT code (1 atoms): 23 s on 8 vCPUs (AMD EPYC).", "rev-vdW-DF2 points that settle a minimum, and its search for lower states, in the DFT code, 2 runs (49 atoms): 220 to 298 s each on 16 vCPUs (AMD EPYC, Intel Xeon).", "rev-vdW-DF2 points that settle a saddle, and its search for lower states, in the DFT code, 2 runs (49 atoms): 751 to 842 s each on 16 vCPUs (Intel Xeon).", "PBEsol scan of a sheet's lattice constant in the DFT code (3 atoms): 13 s on 8 vCPUs (AMD EPYC).", "PBEsol relaxation of a clean slab, 2 runs (48 atoms): 21 to 378 s each on 16 vCPUs (AMD EPYC, Intel Xeon).", "PBEsol single point of a clean slab, with the search for lower states, in the DFT code (48 atoms): 94 s on 16 vCPUs (Intel Xeon).", "PBEsol states of a free atom in the DFT code (1 atoms): 8 s on 8 vCPUs (AMD EPYC).", "PBEsol points that settle a minimum, and its search for lower states, in the DFT code, 2 runs (49 atoms): 271 to 442 s each on 16 vCPUs (AMD EPYC, Intel Xeon).", "PBEsol points that settle a saddle, and its search for lower states, in the DFT code, 2 runs (49 atoms): 283 to 452 s each on 16 vCPUs (AMD EPYC).", "HSE06+D3(BJ) single point of a clean slab, with the search for lower states, in the DFT code (48 atoms): 49 s on one H100.", "HSE06+D3(BJ) states of a free atom in the DFT code (1 atoms): 17 s on 8 vCPUs (AMD EPYC).", "HSE06+D3(BJ) single point of a clean slab, for its band edges, in the DFT code (48 atoms): 9 s on one H100.", "HSE06+D3(BJ) single points, with the search for lower states, in the DFT code (49 atoms): 2,860 s on 32 vCPUs (Intel Xeon)."]}